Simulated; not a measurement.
{"guest": "H", "face": "Ru(0001)", "about": "H in place of Ru, from the face inwards. That bears on whether it gathers at the face of a growing film of Ru, or is buried in it. The face was cut from the crystal with a = 2.71, c = 4.28 Å.", "method": "Plane-wave PAW DFT in VASP 6.6.1, with its usual datasets at 450 eV. rev-vdW-DF2 made the structures, from the proposals of the learned potential PET-MAD. RPBE, BEEF-vdW and r²SCAN+rVV10 are single points on those, with all lengths scaled to each one's own lattice. The face is an ideal one, in a small cell with no other defect, and energies are electronic unless they say otherwise. The slab is Ru54, 10.6 Å thick with its lowest 18 atoms held, in a cell of 0.57 nm² by 24.2 Å. Its k-mesh is 3×3 for structures and 4×4 shifted for energies, which are extrapolated from a Gaussian smearing of 0.2 eV, and have a dipole correction. The slab's runs have no spin, and each state was tested for a magnet from one start in rev-vdW-DF2. Against rev-vdW-DF2's, lengths are +0.9% in RPBE, +0.8% in BEEF-vdW, -0.3% in r²SCAN+rVV10. The guest is counted from ½ H2, in the gas, and the atom that it replaces from solid Ru.", "search": "One Ru atom was replaced in each of 3 of its planes. At each site, PET-MAD relaxed 32 starts up to 1.5 Å off the site, and DFT the lowest one or two that stayed within 2.4 Å of it and left the other atoms on theirs. Any structure in which whole planes of the film had slid was set aside, even if lower, since these values are for the unfaulted film. The guest may be lower between the atoms, on top of the face, or where a neighbour has filled the site, none of which is sought here, and nor is any barrier.", "known_errors": ["Our check against measurements, mostly quoted ones, had only lone atoms in pure metals, with no halogen and only two on a lattice site. It added the interstitials' zero-point energies. For the deepest H's energy against the enthalpy of solution in the bulk, in 14 cases (H), rev-vdW-DF2 was off by a mean 0.11 eV (24% of their mean size), and by 21% in the changes between them, which met our mark. The first figure is 42% in RPBE, 52% in BEEF-vdW and 23% in r²SCAN+rVV10. For the face's state against the deepest, beside the enthalpy of segregation, in 15 cases (C, S, Si and H), rev-vdW-DF2 was off by a mean 0.29 eV (23% of their mean size), and by 56% in the changes between them, which missed our mark. The first figure is 25% in RPBE, 25% in BEEF-vdW and 30% in r²SCAN+rVV10. Those on a lattice site were off by 0.70 eV (50%) and 0.75 eV (79%), against measurements that we had marked beforehand as weak.", "In random samples, the differences between a case's states and tops moved by a mean 0.01 eV (1% of their mean size) and at most 0.10 eV, in 174 cases, with two more k-points each way in rev-vdW-DF2. Lone atoms' formation energies then moved by a mean 0.01 eV (1% of their mean size) and at most 0.14 eV, in 171 cases. The Bader charges' grid wasn't tested.", "Our DFT code, a second code with its own datasets, differed on the energies between states and tops by a mean 0.02 eV (1% of their mean size) and at most 0.14 eV, in 122 cases, and in r²SCAN+rVV10 by a mean 0.02 eV (1% of their mean size) and at most 0.15 eV, in 122 cases. It didn't repeat the formation energies.", "On lattice sites, a larger slab moved those differences in rev-vdW-DF2 by a mean 0.11 eV (13% of their mean size) and at most 0.53 eV, in 18 cases, and the formation energies by a mean 0.09 eV (5% of their mean size) and at most 0.59 eV, in 20 cases.", "Between the atoms, a larger slab moved those differences in rev-vdW-DF2 by a mean 0.08 eV (4% of their mean size) and at most 0.37 eV, in 9 cases, and the formation energies by a mean 0.05 eV (4% of their mean size) and at most 0.20 eV, in 9 cases.", "With three times the starts, on the same potential, 1 of 119 states and 1 of 15 tops were new or over 0.05 eV lower."], "sites": [{"site_under_the_outermost_atoms_Å": 0.0, "the_guest_lies": "at the side of the vacancy, whose own cost these energies include", "formation_energy_eV": {"rev-vdW-DF2": 0.94, "RPBE": 0.96, "BEEF-vdW": 0.98, "r²SCAN+rVV10": 0.91, "range": "0.07 eV, 7% of their mean size", "signs": "agree"}, "energy_over_that_at_4.2_Å_eV": {"rev-vdW-DF2": -1.67, "RPBE": -1.54, "BEEF-vdW": -1.7, "r²SCAN+rVV10": -1.68, "range": "0.16 eV, 10% of their mean size", "signs": "agree"}, "in_rev-vdW-DF2": {"move_off_the_site_Å": 1.98, "height_over_the_clean_face's_outermost_atoms_Å": 0.95, "nearest_neighbours_Å": {"Ru": [1.81, 1.81]}, "bader_charge_e": -0.23, "largest_move_of_a_film_atom_Å": 0.06, "it_and_its_neighbours_Å": "H 0.00 0.00 0.95; Ru 1.26 -0.88 0.01; Ru -0.13 1.53 0.01"}}, {"site_under_the_outermost_atoms_Å": 2.1, "the_guest_lies": "at the side of the vacancy, whose own cost these energies include", "formation_energy_eV": {"rev-vdW-DF2": 2.33, "RPBE": 2.23, "BEEF-vdW": 2.39, "r²SCAN+rVV10": 2.28, "range": "0.16 eV, 7% of their mean size", "signs": "agree"}, "energy_over_that_at_4.2_Å_eV": {"rev-vdW-DF2": -0.27, "RPBE": -0.26, "BEEF-vdW": -0.29, "r²SCAN+rVV10": -0.31, "range": "0.05 eV, 18% of their mean size", "signs": "agree"}, "in_rev-vdW-DF2": {"move_off_the_site_Å": 1.04, "height_over_the_clean_face's_outermost_atoms_Å": -1.01, "nearest_neighbours_Å": {"Ru": [1.84, 1.84, 1.84]}, "bader_charge_e": -0.12, "largest_move_of_a_film_atom_Å": 0.06, "it_and_its_neighbours_Å": "H 0.00 0.00 -1.01; Ru 1.37 -0.79 -0.06; Ru -1.37 -0.79 -0.06; Ru 0.00 1.58 -0.06"}}, {"site_under_the_outermost_atoms_Å": 4.2, "the_guest_lies": "at the side of the vacancy, whose own cost these energies include", "formation_energy_eV": {"rev-vdW-DF2": 2.61, "RPBE": 2.49, "BEEF-vdW": 2.67, "r²SCAN+rVV10": 2.59, "range": "0.18 eV, 7% of their mean size", "signs": "agree"}, "in_rev-vdW-DF2": {"move_off_the_site_Å": 1.37, "height_over_the_clean_face's_outermost_atoms_Å": -4.91, "nearest_neighbours_Å": {"Ru": [1.96, 1.96, 2.01, 2.01]}, "bader_charge_e": -0.14, "largest_move_of_a_film_atom_Å": 0.05, "it_and_its_neighbours_Å": "H 0.00 0.00 -4.91; Ru 1.72 0.58 -4.19; Ru 0.36 -1.78 -4.19; Ru -1.02 -0.96 -6.36; Ru 0.32 1.36 -6.36"}}], "run_times": ["rev-vdW-DF2 single points on a crystal at several volumes in VASP (2 atoms): 370 s on 16 vCPUs (AMD EPYC).", "RPBE single points on a crystal at several volumes in VASP (2 atoms): 45 s on 16 vCPUs (AMD EPYC).", "BEEF-vdW single points on a crystal at several volumes in VASP (2 atoms): 384 s on 16 vCPUs (AMD EPYC).", "r²SCAN+rVV10 single points on a crystal at several volumes in VASP (2 atoms): 132 s on 16 vCPUs (AMD EPYC).", "a search with the learned potential PET-MAD, 4 runs (54 atoms): 44 to 65 s each on 16 vCPUs (AMD EPYC).", "rev-vdW-DF2 relaxation of a slab in VASP, with the learned potential PET-MAD choosing the steps, 8 runs (54 atoms): 590 to 1,189 s each on 16 vCPUs (AMD EPYC, Intel Xeon).", "rev-vdW-DF2 single point on a slab in VASP, with Bader's charges by critic2, 7 runs (54 atoms): 627 to 989 s each on 16 vCPUs (AMD EPYC, Intel Xeon).", "RPBE, BEEF-vdW and r²SCAN+rVV10 single points on a slab in VASP, 4 runs (54 atoms): 2,894 to 4,942 s each on 16 vCPUs (AMD EPYC, Intel Xeon).", "rev-vdW-DF2 test for spin in VASP, 4 runs (54 atoms): 1,410 to 2,623 s each on 16 vCPUs (AMD EPYC).", "rev-vdW-DF2 relaxation of a molecule, and its single points in four functionals, in VASP (2 atoms): 132 s on 16 vCPUs (AMD EPYC)."]}